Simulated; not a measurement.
{"formula": "BeZnSn2As4", "space_group": "I-4", "property": "point defect", "of": {"defect": "Cr on Sn's site", "site": ["Sn", "2d", 0, 0.5, 0.75]}, "method": {"name": "r²SCAN supercell at one k-point, searched from several starting structures in PBEsol, corrected for its size, and set against HSE06's band edges", "program": "VASP 6.6.1, with our DFT code for the band edges and the permittivity, and pydefect 0.10.1 for the correction", "known_error": "Twenty-nine levels of Ti to Cu, nearly all in tetrahedral semiconductors, were 0.2 eV from measured ones on average, but both in gaps of over 3.5 eV were 0.8 too high; formation energies were 0.5 eV off for Schottky and Frenkel pairs, nearly all in halides, and a like calculation of neutral oxygen vacancies was 0.8 eV off."}, "notes": ["The remaining notes are on the crystal's structure and ground state.", "With spin–orbit coupling a gap in r²SCAN is usually too narrow, so it needn't be nearer the real one than the gap without."], "caution": "Some of these results are doubtful; see the notes after them.", "values": {"host_band_gap_eV": 1.15, "stable_charges": [0, -1, -2], "transition_levels": [{"charges": "0/-1", "above_valence_band_eV": 0.45, "below_conduction_band_eV": 0.7}, {"charges": "-1/-2", "above_valence_band_eV": 1.09, "below_conduction_band_eV": 0.06}], "formation_energy_with_fermi_level_at_valence_band_top_eV": {"0": 1.28, "-1": 1.73, "-2": 2.83}, "formation_energy_with_fermi_level_in_mid_gap_eV": 1.16, "growth_for_these_energies": {"favours_the_defect": "most", "chemical_potentials_from_elements_at_0_K_eV": {"Cr": -0.53, "Sn": -0.29}, "in_equilibrium_with": ["the phases into which the crystal would decompose, in its place", "solid BeSnAs₂ from the Materials Project", "solid BeAs₂ (structure by analogy)", "solid CrAs from the Materials Project", "solid CrBe₂ from our own calculations"]}, "unpaired_electrons": {"0": 2, "-1": 3, "-2": 4}, "capture_of_a_carrier": {"charge_before": 0, "captures": "electron", "zero_phonon_line_eV": 0.7, "relaxation_energy_eV": 0.18, "mean_phonon_energy_meV": 25, "huang_rhys_factor": 7.0, "classical_barrier_to_nonradiative_capture_eV": 0.38, "emission_peak_if_radiative_eV": 0.52, "emission_width_at_300_K_eV": 0.23}}, "structure": {"cell": {"a": 5.73, "c": 11.554}, "sites": [["Be", "2a", 0, 0, 0], ["Zn", "2c", 0, 0.5, 0.25], ["Sn", "2b", 0, 0, 0.5], ["Sn", "2d", 0, 0.5, 0.75], ["As", "8g", 0.2119, 0.2362, 0.1197]], "relaxed_in": "r²SCAN", "starting_structure": "a calculated one from the Open Quantum Materials Database"}, "ground_state": {"method": "r²SCAN", "program": "our DFT code", "energy_above_hull_meV_per_atom": 5, "magnetic_order": "none"}, "notes_on_the_results": {"notes": ["Charges from +2 to −2 were calculated, in a supercell of 48 atoms whose images lie 10.7 Å apart. There, at one mean-value k-point, away from Γ, VASP relaxed 28 defect structures with PBEsol, and then, with r²SCAN, the best at each charge that the defect held. A relaxation stops, often at its first step in the second functional, once it is predicted to gain under 4 meV more in the first or 8 meV in the second, and that gain is counted. One that runs out of steps may have up to 50 meV left. The size correction (after Kumagai and Oba) uses a static permittivity of 14.3 to 14.4 by axis. Of two sites it is on the one that is lowest at a charge of +2, by 0.11 eV in PBEsol. Its other charges were started only there, and on another site its levels may differ.", "Aligned by the mean electrostatic potential, HSE06's valence-band top lies 0.19 eV below r²SCAN's, and its conduction-band bottom 0.17 eV above r²SCAN's, whose gap is 0.79 eV with the supercell's settings. These values leave out spin–orbit coupling, which narrows the ground state's gap by 0.11 eV. Unless it is said below, a deep level stays put while those edges move, so its depth changes by that edge's shift.", "At a charge of 0, with two unpaired electrons and 80% of the atoms' spin on one Cr, it has 4 As at 2.44 Å, where Sn had 4 As at 2.61 Å. At a charge of −1, with three unpaired electrons and 85% of the atoms' spin on one Cr, it has 4 As at 2.47 Å, where Sn had 4 As at 2.61 Å. At a charge of −2, with four unpaired electrons and 87% of the atoms' spin on one Cr, it has 4 As at 2.47 to 2.52 Å, where Sn had 4 As at 2.61 Å.", "These energies put the crystal 5 meV per atom above its competing phases of other formulas, which is within the functional's error, so it is taken as level with them, which narrows the chemical potentials' range or fixes them.", "At a charge of 0 the defect can capture an electron from the conduction-band bottom, which frees 0.70 eV. The atoms then move, by 2.9 amu^½ Å in mass-weighted distance, and give 0.18 eV to phonons, so the emission peaks at 0.52 eV. Of that relaxation, 0.03 eV is the correction for the cell's size, mostly for the ions' polarisation beyond it. The motion and its forces are only those within the cell. By the forces that set off that motion, the phonons' mean energy is 25 meV, and so the Huang–Rhys factor is 7.0. That makes the band 0.16 eV wide at half its height in the cold, and 0.23 eV at 300 K. The two states' parabolas cross 0.38 eV up, which is the classical barrier to capture without light. Any error in HSE06's gap passes into these energies. Stiff modes rule the phonons' mean energy, so the Huang–Rhys factor is a lower bound. This isn't the light of a transition within Cr's own d or f shells, which wasn't calculated. In our tests in GaN, this method's emission peaks were 0.15 to 0.9 eV too low.", "Where Cr has a partly filled d or f shell, its levels are less sure, since r²SCAN misplaces such a shell. That near the conduction-band bottom, and at so high a charge, (−1/−2) may not lie in the gap at all, given the error of the correction for the cell's size.", "With the Fermi level at the valence-band top, the formation energy is 2.99 eV at a charge of +2. By these runs that charge is never stable, and in a larger cell the defect may not keep it.", "The level (−1/−2) lies inside r²SCAN's own conduction band, and would leave the gap if it moved with that edge to HSE06's. Only the nearest neighbours are listed, so longer bonds may be left out.", "The remaining notes are on the crystal's structure and ground state.", "At its size, the gap in r²SCAN is typically 20 to 40% too narrow, by our tests, and can be under half the real one."]}, "run_times": {"this_property": ["Our DFT code, r²SCAN single point (8 atoms, 4×4×4 k-mesh): 10 s on 4 vCPUs (Intel Xeon Platinum 8488C).", "Our DFT code, HSE06 single point with band energies (8 atoms, 75 k-points, bands at 2 k-points): 56 s on 16 vCPUs (AMD EPYC).", "Our DFT code, r²SCAN single point with band energies (8 atoms, 5×5×5 k-mesh, bands at 4 k-points): 11 s on 4 vCPUs (Intel Xeon Platinum 8488C).", "Our DFT code, r²SCAN DFPT Γ-point phonons, permittivity and Born charges with their ground state (8 atoms, 200 k-points, further k-points of its own for the field's response): 5.3 min on 4 vCPUs (Intel Xeon 6975P-C).", "pydefect, finite-size charge corrections, 27 runs: 2 to 3 s each on 4 vCPUs, summing to 59 s.", "Its runs, timed or not, include those on the perfect crystal, and any on an element, but not those behind its hull of competing phases."]}}